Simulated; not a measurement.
{"formula": "TiF3", "space_group": "Cmmm", "property": "surface energy and band edges", "of": {"face": "(0 0 1)", "terminations": ["F, with TiF2 at 1.99 Å beneath it as cut", "TiF2, with F at 1.99 Å beneath it as cut"]}, "method": {"name": "r²SCAN+U (U = 1.4 eV on Ti) on a slab", "program": "dft"}, "notes": ["The cut breaks 6.5 Ti–F (1.99 Å) bonds per nm², for the two new faces together.", "The slab's two sides differ, so its energy and stress are their means, and any pair of numbers is in the order of the terminations.", "In the slab's middle, the orbitals that have a U started from the crystal's own filling. Near its faces they went on from a thinner slab's, which had started from that too. The free atoms were slightly shaken. The outer ions' other fillings weren't searched, and one may lie lower.", "The slab is bare and stoichiometric. A learned potential (PET-OMat) chose its cut and starting positions, from which r²SCAN+U relaxed it, with its middle held.", "The remaining notes are on the crystal's structure and ground state.", "In our tests on five chlorides and bromides, the gap in r²SCAN with a U was up to 1.5 eV too narrow. We have tested no fluoride, whose gap may be several eV too narrow.", "r²SCAN+U can choose the wrong magnetic order, or give one to a crystal that really has none.", "A U can give moments to a compound with one d electron that really has none, as it does the metal SrVO₃, and VO₂, whose ions really pair.", "With a U, an order of the d orbitals can distort a crystal far more than it really does."], "caution": "Some of these results are doubtful; see the notes after them.", "values": {"mean_surface_energy_J_per_m2": null, "ionisation_energy_eV": null, "electron_affinity_eV": null}, "structure": {"cell": {"a": 5.422, "b": 5.707, "c": 3.971}, "sites": [["Ti", "2a", 0, 0, 0], ["F", "2d", 0, 0, 0.5], ["F", "4e", 0.25, 0.25, 0]], "relaxed_in": "r²SCAN+U (U = 1.4 eV on Ti)", "starting_structure": "a calculated one from the Materials Project", "slab": {"atoms": 40, "thickness_A": 19.9, "surface_cell": {"a": 5.42, "b": 5.71, "gamma": 90.0}}}, "ground_state": {"method": "r²SCAN+U", "program": "dft", "energy_above_hull_meV_per_atom": 19, "magnetic_order": "antiferromagnetic"}, "notes_on_the_results": {"notes": ["Those differ slightly, which adds to the error of any difference between the runs, and can by itself fail a check.", "The slab, or the cell that it's set against, may not have kept the crystal's state of spins and orbitals, since the slab has under a quarter of that cell's gap. So its figures are unreliable, and none is given as a value.", "The remaining notes are on the crystal's structure and ground state.", "The crystal's relaxation began in space group Pm-3m with 4 atoms in the primitive cell, and didn't keep that symmetry.", "The crystal lies 19 meV per atom above another structure of this formula, one from the Materials Project in space group C2/c."], "on_the_method": {"known_error": "None applies, since it gives no value."}}, "run_times": {"this_property": ["The learned potential PET-OMat, first guess at the structure, which DFT may not use (8 atoms): 7 s on 4 vCPUs (AMD EPYC).", "The learned potential PET-OMat, screening and relaxations of candidate slabs, 3 runs (at most 96 atoms): from 47 s (1 face) to 5.9 min (12 faces) on 16 vCPUs, summing to 7.8 min.", "r²SCAN+U relaxation in a fixed cell, 9 runs (spin-polarised): from 22 s (8 atoms, 112 k-points, 8 steps) to 29 min (40 atoms, 49 k-points, cell with vacuum, 12 steps) on 16 vCPUs, summing to 44 min.", "r²SCAN+U single point, 3 runs (8 atoms, spin-polarised): from 9 s (108 k-points) to 11 s (112 k-points) on 4 vCPUs (AMD EPYC), summing to 29 s.", "r²SCAN+U single point, 7 runs (spin-polarised): from 19 s (24 atoms, 16 k-points, cell with vacuum) to 26 min (40 atoms, 100 k-points, cell with vacuum) on 16 vCPUs, summing to 35 min.", "r²SCAN+U single point (40 atoms, 16 k-points, spin-polarised, cell with vacuum): 56 min on 16 vCPUs (AMD EPYC).", "r²SCAN+U relaxation in a fixed cell, with its SCF unconverged (24 atoms, 9 k-points, spin-polarised, cell with vacuum): 1.8 min on 16 vCPUs (AMD EPYC).", "r²SCAN+U relaxation in a fixed cell (24 atoms, 9 k-points, spin-polarised, cell with vacuum, 17 steps): 32 min on 16 vCPUs (AMD EPYC).", "r²SCAN+U single point with band energies (40 atoms, 100 k-points, bands at 38 k-points, spin-polarised, cell with vacuum): 5.3 min on 16 vCPUs (AMD EPYC).", "r²SCAN+U single point with band energies (8 atoms, 4×4×4 k-mesh, bands at 1 k-point, spin-polarised): 7 s on 4 vCPUs (AMD EPYC).", "HSE06 single point (8 atoms, 4×4×4 k-mesh, spin-polarised): 9 s on 16 vCPUs (AMD EPYC).", "Together these used 49 vCPU-hours.", "These runs were for 4 cuts of its faces together."]}}